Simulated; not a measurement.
{"subject": "Diffusion of one Mo adatom on Ta(110) with Zr in a quarter of its top layer", "series": ["Adatoms on Ta(110) with Zr in a quarter of its top layer, in which the adatom changes", "Mo adatoms on Ta(110), with a solute in a quarter of its top layer, in which the solute changes"], "method": {"r²SCAN+rVV10": "Plane-wave PAW in the DFT code, with a cutoff of 450 eV (the middle of a smooth one), 3 × 3 k-points centred on Γ, Gaussian smearing of 0.15 eV extrapolated to zero, and a dipole correction. Spin is collinear, with a free moment. Each site and saddle is converged to 0.03 eV/Å on DFT's own forces, and each saddle's DFT curvature along its path is negative or nearly zero, unless a doubt says otherwise. Forces had an SCF tolerance of 1e-6 eV an atom, which is looser than the default. Each energy had the default, and the program's search for lower electronic states. In a magnetic slab that search keeps the order of the slab's moments.", "PBEsol": "Converged in the same way at its own lattice constant (-0.4%), with a cutoff of 420 eV. Its points began at r²SCAN+rVV10's, and it had no search of its own for other sites or paths.", "RPBE": "Converged in the same way at its own lattice constant (+1.4%), with a cutoff of 420 eV. Its points began at r²SCAN+rVV10's, and it had no search of its own for other sites or paths.", "search": "The learned potential PET-MAD-S v1.6.0 and then PET-OMat-S v1.0.0, corrected to this case's 22 r²SCAN+rVV10 points, proposed the structures. From 13 unlike places it found 2 sites and traced 5 paths between sites, and 2 exchanges with one surface atom, of which DFT followed the lowest if it came within about 0.6 eV of the hops. Every energy here is DFT's, but which sites a saddle joins, and the stability of each point in other directions, rest on that corrected potential. An exchange that DFT didn't follow can still end far below the adatom's lowest site.", "left_out": "The energies have no zero-point or thermal part, and no spin–orbit coupling. The cell is neutral, and the surface has no defects but those named."}, "known_errors": ["No measurement on a strained, capped, alloyed or partly covered metal was compared. Against 87 measured barriers on flat faces, mostly of metals, r²SCAN+rVV10's median error is 26% (0.08 eV), more often too high than too low, which misses our mark of 20%. Between cases that share an adatom or a substrate and differ by over 0.1 eV, it has the right order in 169 of 186 pairs, with a mean error of 47% of the mean difference. The measurements have errors too, and those of different laboratories sometimes differ severalfold. On the 67 that all three have, the median errors are 25% in r²SCAN+rVV10, 26% in PBEsol and 19% in RPBE.", "Against 26 measured adsorption energies of metal atoms, nearly all on metals, r²SCAN+rVV10's median error is 26% (0.53 eV; always guessing the measured median gives 15%), and it binds too strongly in 21. That misses our mark of 10%.", "A harder search from other starts, begun on another potential, was made for 24 random cases of this sort. It changed none of 31 barriers by over 0.03 eV, and 2 more had a value in only one of the searches. Rearranged structures are only met by chance, and it met one over 0.1 eV below the usual search's lowest in 1 of those cases. In one its lowest site was 1.6 eV (20%) higher.", "In 15 random cases on flat metals, two more layers with a finer k-mesh and more vacuum changed barriers by a mean of 0.01 eV (2% of their mean size) and at most 0.03 eV, and adsorption energies by a mean of 0.04 eV (1% or less of their mean size) and at most 0.14 eV. In 1 case the larger cell gave no barrier. In one more the two cells' lowest sites were unlike structures, 2.8 eV apart.", "In 11 random cases on flat metals, a wider cell changed barriers by a mean of 0.01 eV (3% of their mean size) and at most 0.07 eV, and adsorption energies by a mean of 0.04 eV (1% of their mean size) and at most 0.11 eV. In one more the two cells' lowest sites were unlike structures, 1.1 eV apart."], "meanings": "An adsorption energy is from the clean slab and the free atom, and is negative where the atom binds. A barrier for hopping is the highest saddle on the lowest route that was found from the adatom's lowest site to a copy of it, less that site's energy. A structure counts as rearranged, and not as a site, if an atom of the slab has left its place, or if the adatom lies over 2 Å below where it would touch the slab from above (by covalent radii).", "doubts": ["Some of these results are doubtful; see the notes after them."], "energies_eV": {"barrier for hopping, in the easiest direction": {"r²SCAN+rVV10": 1.36, "PBEsol": 1.384, "RPBE": 1.348}, "adsorption energy": {"r²SCAN+rVV10": -4.972, "PBEsol": -5.936, "RPBE": -4.803}}, "agreement_between_methods": ["The barrier for hopping spans 0.036 eV among these 3 methods, or 3% of their mean size.", "The adsorption energy spans 1.133 eV among these 3 methods, or 22% of their mean size.", "They agree on the sign of each energy that more than one of them gives."], "rates_per_second": {"about": "At 25, 100, 250 and 400 °C, for crossing one copy of that saddle from the site that its barrier counts from, by transition-state theory with no tunnelling or recrossing. Every method takes r²SCAN+rVV10's prefactors, which treat the adatom alone, on a held slab, as a quantum harmonic oscillator. The prefactors haven't been checked against measurements, and an error of 0.1 eV in a barrier changes a rate 49-fold at 25 °C and 5.6-fold at 400 °C.", "hopping, in the easiest direction": {"prefactor": "5.6e12, 5.5e12, 5.4e12, 5.4e12 (from vibrations of 3.0, 3.4 and 6.4 THz at the site, and 2.5 and 4.9 THz across the saddle)", "r²SCAN+rVV10": "5.7e-11, 2.3e-6, 4.3e-1, 3.6e2", "PBEsol": "2.2e-11, 1.1e-6, 2.5e-1, 2.3e2", "RPBE": "9.1e-11, 3.4e-6, 5.6e-1, 4.4e2", "fastest_over_slowest": "4.1, 3.1, 2.2, 1.9"}}, "routes_in_r²SCAN+rVV10": {"barrier for hopping, in the easiest direction": "Routes of this height span the whole plane. On the corrected potential one of them has 2 moves, of 2.3 and 3.4 Å, and advances by (-5.7, 0.0) Å."}, "sites_and_saddles_in_r²SCAN+rVV10": {"lowest site": {"place": "0.4 Å from a threefold site", "nearest_neighbours_A": "2 Ta at 2.49, 1 Ta at 2.58", "height_over_the_clean_slab's_outermost_atom_A": 1.4, "most_displaced_atom_of_the_slab": "Ta, by 0.13 Å", "adatom's_Bader_charge_e": -0.66, "adatom's_Hirshfeld_moment_muB": 0.0, "change_in_the_work_function_eV": -0.27, "atoms_around_the_adatom_A": "Mo 0.00 0.00 0.00; Ta -1.31 -1.14 -1.79; Ta 0.64 1.61 -1.79; Ta 1.64 -1.16 -1.62; Zr -2.26 1.60 -1.28; Zr 3.45 1.54 -1.33; Zr -0.30 -3.76 -1.33; Ta -0.35 0.25 -4.01"}, "saddle of the hop": {"energy_over_the_lowest_site_eV": 1.36, "place": "0.5 Å from a short bridge", "nearest_neighbours_A": "1 Ta at 2.36, 1 Zr at 2.62", "height_over_the_clean_slab's_outermost_atom_A": 1.64, "most_displaced_atom_of_the_slab": "Ta, by 0.22 Å", "adatom's_Bader_charge_e": -0.49, "adatom's_Hirshfeld_moment_muB": 1.85, "cell's_moment_muB": 1.37, "change_in_the_work_function_eV": -0.27, "adatom's_rough_share_of_the_motion_along_the_path": 0.91, "atoms_around_the_adatom_A": "Mo 0.00 0.00 0.00; Ta 0.61 -0.95 -2.07; Zr -0.54 1.91 -1.71; Ta -2.24 -0.77 -1.84; Ta 2.29 1.71 -1.83; Ta 3.48 -0.91 -1.91"}, "other site 1": {"energy_over_the_lowest_site_eV": 0.857, "place": "0.4 Å from a long bridge (the lattice's own site)", "nearest_neighbours_A": "1 Ta at 2.37, 1 Zr at 2.65", "height_over_the_clean_slab's_outermost_atom_A": 1.5, "most_displaced_atom_of_the_slab": "Ta, by 0.17 Å", "adatom's_Bader_charge_e": -0.59, "adatom's_Hirshfeld_moment_muB": 0.91, "cell's_moment_muB": 1.59, "change_in_the_work_function_eV": -0.29, "atoms_around_the_adatom_A": "Mo 0.00 0.00 0.00; Ta 0.81 1.14 -1.92; Zr -1.21 -1.72 -1.61; Ta -2.06 1.04 -1.68; Ta 1.67 -1.60 -1.68; Ta -0.21 -0.30 -4.11"}}, "clean_surface": {"work_function_eV": {"r²SCAN+rVV10": 4.65, "PBEsol": 4.61, "RPBE": 4.34}, "top_layer's_d_band_centre_from_the_Fermi_level_eV": {"r²SCAN+rVV10": {"Ta": 1.26, "Zr": 1.73}}, "largest_Hirshfeld_moment_of_an_atom_muB": {"r²SCAN+rVV10": 0.16, "PBEsol": 0.0, "RPBE": 0.0}}, "free_atom": {"moment_muB": {"r²SCAN+rVV10": 6.0, "PBEsol": 6.0, "RPBE": 6.0}}, "notes_on_the_results": {"doubts": ["The clean slab is magnetic in r²SCAN+rVV10 (up to 0.16 μB on an atom), but not in PBEsol and RPBE. That magnetism may be an error of the functional, which its values then carry."]}, "run_times": ["r²SCAN+rVV10 relaxation of a bulk metal in the DFT code (1 atoms): 12 s on 8 vCPUs (AMD EPYC).", "r²SCAN+rVV10 relaxation of a clean slab (64 atoms): 1,816 s on 16 vCPUs (AMD EPYC).", "search for sites and paths on the learned potential PET-MAD-S v1.6.0 (65 atoms): 362 s on 8 vCPUs (AMD EPYC).", "r²SCAN+rVV10 single points that steer the search in the DFT code, 7 runs (65 atoms): 548 to 2,222 s each on 16 vCPUs (AMD EPYC, AMD EPYC 9755, Intel Xeon).", "search for sites and paths on the learned potential PET-OMat-S v1.0.0, corrected to the DFT points so far, 3 runs (65 atoms): 205 to 230 s each on 8 vCPUs (AMD EPYC, Intel Xeon).", "r²SCAN+rVV10 points that settle a minimum, and its search for lower states, in the DFT code, 2 runs (65 atoms): 2,099 to 2,453 s each on 16 vCPUs (AMD EPYC).", "r²SCAN+rVV10 points that settle a saddle, and its search for lower states, in the DFT code (65 atoms): 3,075 s on 16 vCPUs (Intel Xeon 6975P-C).", "r²SCAN+rVV10 single point of a clean slab, with the search for lower states, in the DFT code (64 atoms): 5,531 s on 16 vCPUs (AMD EPYC 9755).", "r²SCAN+rVV10 states of a free atom in the DFT code (1 atoms): 25 s on 8 vCPUs (AMD EPYC).", "r²SCAN+rVV10 single points for the adatom's vibrations in the DFT code, 2 runs (65 atoms): 368 to 2,523 s each on 16 vCPUs (AMD EPYC, AMD EPYC 9755).", "PBEsol relaxation of a bulk metal in the DFT code (1 atoms): 8 s on 8 vCPUs (AMD EPYC).", "PBEsol relaxation of a clean slab, 2 runs (64 atoms): 82 to 1,197 s each on 16 vCPUs (AMD EPYC 9755, Intel Xeon).", "PBEsol single point of a clean slab, with the search for lower states, in the DFT code (64 atoms): 969 s on 16 vCPUs (AMD EPYC 9755).", "PBEsol states of a free atom in the DFT code (1 atoms): 10 s on 8 vCPUs (AMD EPYC).", "PBEsol points that settle a minimum, and its search for lower states, in the DFT code (65 atoms): 695 s on 16 vCPUs (AMD EPYC).", "PBEsol points that settle a saddle, and its search for lower states, in the DFT code (65 atoms): 1,019 s on 16 vCPUs (AMD EPYC).", "RPBE relaxation of a bulk metal in the DFT code (1 atoms): 9 s on 8 vCPUs (AMD EPYC).", "RPBE relaxation of a clean slab, 2 runs (64 atoms): 59 to 1,533 s each on 16 vCPUs (AMD EPYC 9755, Intel Xeon 6975P-C).", "RPBE single point of a clean slab, with the search for lower states, in the DFT code (64 atoms): 1,352 s on 16 vCPUs (AMD EPYC 9755).", "RPBE states of a free atom in the DFT code (1 atoms): 9 s on 8 vCPUs (AMD EPYC).", "RPBE points that settle a minimum, and its search for lower states, in the DFT code (65 atoms): 946 s on 16 vCPUs (Intel Xeon).", "RPBE points that settle a saddle, and its search for lower states, in the DFT code (65 atoms): 2,574 s on 16 vCPUs (Intel Xeon)."]}